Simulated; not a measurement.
{"property": "core-level binding energies and their shifts (XPS)", "surface": "hydroxylated hexagonal La₂O₃(0001), with 10.0 OH per nm²", "species": "What this step leaves on the surface.", "step": "First ligand exchange, on hydroxylated hexagonal La₂O₃(0001), with 10.0 OH per nm²: AlEt₃ monomer binds at O–H and loses Et as C₂H₆", "equation": "O–H* + AlEt₃ → O–AlEt₂* + C₂H₆", "notation": "A star marks what is bound to the surface. Et is ethyl. AlEt₃ arrives as a monomer. Such compounds can form dimers or chains, and the energies leave out what it takes to part those.", "molecules": ["AlEt₃, triethylaluminium", "C₂H₆, ethane"], "structure_from": "r²SCAN+rVV10 in our DFT code relaxed it, after a search with a learned potential. In that functional the step's energy is -3.55 eV, where a negative one is downhill. That doesn't show that the step occurs, and the product may have lower forms.", "series": ["Core levels after a step on several surfaces: AlEt₃ monomer binds at X–H and loses Et as C₂H₆, changing the surface", "Core levels after a step on hydroxylated hexagonal La₂O₃(0001), with 10.0 OH per nm²: AlL₃ binds at O–H and loses L as HL, changing the ligand L", "Core levels after a step on hydroxylated hexagonal La₂O₃(0001), with 10.0 OH per nm²: AlEt₃ monomer loses one Et after another, the first as it arrives from the gas, changing the number of ligands already lost"], "slab": "The slab was cut from the bulk crystal, with 2 layers of five planes, of which the lowest is held. Water was split on it, at places that were sought with the learned potential PET-MAD and ranked in r²SCAN+rVV10. Its top layer is an oxyhydroxide, with one OH in twelve buried. Its back is bare and relaxed. Here its cell has 60 O, 36 La, 21 H, Al and 4 C in all, on 1.20 nm², which makes 0.83 of the added species per nm². The ending has many forms. This is the lowest that a search found in this cell, and an adsorbate may bring about a lower one. The clean face is metastable, as a rearranged form of a slab of 108 atoms lies about 0.2 eV lower in r²SCAN+rVV10.", "definition": "A binding energy is the energy that takes one electron out of that atom's core shell, with the other electrons relaxed and the nuclei held, as in the main line of an X-ray photoelectron spectrum (XPS). It counts from the clean face's vacuum level, with the substrate's own lines held where they are on the clean face, as spectra are aligned in practice. A measured spectrum counts from the sample's Fermi level, and so lies several eV lower, so it's the distances between the lines here, the substrate's included, that compare with one. A shift is this line less the other, so that a positive one is a higher binding energy. Its initial-state part is the change in the depth of the shell's Kohn–Sham level without a hole, and its final-state part is the rest, which is negative where the hole is better screened. Satellites, multiplets and vibrations are left out.", "method": "Plane-wave PAW DFT in VASP 6.6.1, in r²SCAN, HSE06 and PBEsol, all on that one structure, with a cutoff of 450 eV, real-space projectors, Gaussian smearing of 0.05 eV, the Γ point, and the Coulomb kernel cut off across the vacuum. The PAW files are O, La, H, Al_GW and C. Each energy is the difference of two self-consistent total energies, with and without the hole (ΔSCF). The hole is spherical and has no spin, and the rest of the core is frozen. The runs have no spin. The electron leaves the slab. Our own classical correction turns the thin slab, with a hole in every cell, into a thick solid with one hole. It treats the hole as a charge in a layered dielectric (after Komsa and Pasquarello, Phys. Rev. Lett. 110, 095505, 2013), whose permittivity is the slab's own answer to a field in r²SCAN. With a hole the bands' fillings are held, with few or no empty bands, so VASP's warnings of too few bands and of their order are expected. The energy is minimised until a step gains under 3 meV, or for at most 16 steps (twice, if those still gain over 30), in PBEsol from the ground state's orbitals, and then in each other functional from the last one's. That aims at the state which grows out of the ground state, though where the hole pulls an empty level down, electrons can drift into it. Charges are Bader's, from critic2, and count the hole's own. They're only a rough guide to a shift, since a hole makes its atom's basin swell, and the border between two atoms of one element moves easily. So a species' gain of Bader electrons overstates what the hole draws from the slab, most of all where its atom is bonded to the surface. A bond here is a distance within about 0.4 Å of the sum of two covalent radii. For H that is 0.3 Å, so a line's fragment may be named without an H that bridges to the surface.", "scale": "The calculation gives only differences, so each functional is made to match one measured line of each element, which no shift depends on: Al 2p3/2 at 72.7 eV from the Fermi level in aluminium (as given by Preobrajenski et al., 2021), with HSE06 made to match r²SCAN on AlCl3 gas instead; C 1s at 290.84 eV in CH4 gas (as given by Wang and Chong, 2025); O 1s at 539.9 eV in H2O gas (as given by Ozaki et al., 2016). ", "known_errors": "Our lab check was on OH, water and small molecules on oxides, half of them on TiO₂. r²SCAN missed 14 measured shifts between two lines of one element in one sample by 0.30 eV on average, or 11% of their mean size (HSE06 by 0.31 eV and PBEsol by 0.29 eV), and by 1.1 at most, and had the right sign in 14 of the 14 of 0.2 eV or more. It missed 4 distances between lines of unlike elements by 0.34 eV on average, or 0.16% (HSE06 by 0.26 eV and PBEsol by 0.53 eV), and by 0.5 at most. That met our own marks. It had no case like this one, with such a species on this sort of substrate, so these values' errors may be larger. The scale of Al is set in a metallic crystal, and carries over to other materials less well. On such scales r²SCAN's binding energies of gases were off from measurements by -0.1 to +0.1 eV for Sn, -1.2 to -0.3 eV for Ti, -1.1 to -0.3 eV for Cr, +0.3 to +0.4 eV for Fe and +0.2 to +0.9 eV for Co (at most 0.3%), and no other element was tested. A distance between such a line and another element's has that error too, and shifts between like compounds should be surer. On the molecules by which we chose the PAW files, r²SCAN's shifts differed on average from those of all-electron PySCF, whose whole core relaxes, by 0.15 eV for Al (6%; 6 molecules; 0.09 eV in the final-state part alone), 0.05 eV for C (1%; 10 molecules; 0.03 eV in the final-state part alone) and 0.03 eV for O (2%; 8 molecules; 0.05 eV in the final-state part alone). In tests on a few insulators and semiconductors, a line moved by 0.03 eV on average and 0.16 at most with the holes twice as far apart, at the same coverage (21 holes, in PBEsol); by 0.03 eV on average and 0.10 at most with a thicker slab (9 holes, in PBEsol); by 0.01 eV on average and 0.08 at most with a finer k-mesh (15 holes, in PBEsol); by 0.03 eV on average and 0.13 at most with a cutoff of 600 eV and exact projectors (9 holes, in r²SCAN). Between our thin slabs of one compound, the distance of the substrate's own lines from each other varies by up to about 0.4 eV (0.7 in SrTiO₃). No shift of a surface species from a free molecule was checked against measurements, and such a one also has the error of the face's vacuum level. The lines are for this coverage, and include the field of the species in the other cells. In three PBEsol tests outside metals, a quarter of the coverage moved a line by 0.14 to 0.37 eV, or 14 to 27% of the species' change to the vacuum level. A line also depends on its structure: bonds 0.02 Å shorter moved one molecule's Hf 4f by 0.22 eV.", "not_calculated": "La's line, which charge transfer splits in two.", "substrate": {"about": "Its own lines are of a hole on one atom near the clean slab's middle, which is only 6 Å under its outermost atoms, moved by their initial-state shifts to the mean of that element's atoms there.", "doubt": "The energy of the hole in O was slow to settle, so such a line, and the shifts from it, are less sure.", "binding_energy_eV": {"O 1s": {"r²SCAN": 532.08, "HSE06": 532.0, "PBEsol": 532.34}}, "standard_deviation_of_those_atoms'_levels_in_r²SCAN_eV": {"O": 0.11}, "electronic_permittivity_in_the_slab's_middle_in_r²SCAN": 4.2, "change_of_the_vacuum_level_from_the_clean_face's_in_r²SCAN_eV": 0.52}, "lines": [{"line": "Al 2p3/2", "atom": "Al1", "which_is": "Al in C4H10Al, bonded to 2 C, and to 2 O of the surface", "atoms_like_it_with_itself": 1, "bond_lengths_ang": {"C": [2.0, 2.01], "surface O": [1.77, 1.82]}, "height_over_the_clean_face's_outermost_heavy_atom_ang": 0.9, "doubt": "Its energy was slow to settle, as La₂O₃'s is without a hole too, and so is a little less sure.", "binding_energy_eV": {"r²SCAN": 76.26, "HSE06": 76.2, "PBEsol": 76.15}, "shifts": [{"from": "free AlEt3's Al bonded to 3 C", "eV": {"r²SCAN": -2.65, "HSE06": -2.67, "PBEsol": -2.73}, "initial-state_part_in_r²SCAN_eV": -1.5, "final-state_part_in_r²SCAN_eV": -1.15}], "in_r²SCAN": {"bader_charge_without_and_with_the_hole_e": [2.36, 2.56], "species'_gain_of_bader_electrons_with_the_hole": 0.29, "correction_for_the_hole's_images_already_included_eV": 3.23}}, {"line": "C 1s", "atom": "C2", "which_is": "C in C4H10Al, bonded to 2 H, C and Al", "atoms_like_it_with_itself": 2, "bond_lengths_ang": {"H": [1.1, 1.1], "C": [1.54], "Al": [2.0]}, "height_over_the_clean_face's_outermost_heavy_atom_ang": 2.3, "doubt": "Its energy was slow to settle, as La₂O₃'s is without a hole too, and so is a little less sure.", "binding_energy_eV": {"r²SCAN": 287.4, "HSE06": 287.46, "PBEsol": 287.5}, "shifts": [{"from": "free AlEt3's C bonded to 2 H, C and Al", "eV": {"r²SCAN": -1.96, "HSE06": -1.94, "PBEsol": -1.98}, "initial-state_part_in_r²SCAN_eV": -1.03, "final-state_part_in_r²SCAN_eV": -0.93}], "in_r²SCAN": {"bader_charge_without_and_with_the_hole_e": [-0.62, -1.27], "species'_gain_of_bader_electrons_with_the_hole": 0.12, "range_of_the_like_atoms'_initial-state_shifts_from_this_one_eV": [0.0, 0.17], "correction_for_the_hole's_images_already_included_eV": 3.44}}, {"line": "C 1s", "atom": "C3", "which_is": "C in C4H10Al, bonded to 3 H and C", "atoms_like_it_with_itself": 2, "bond_lengths_ang": {"H": [1.09, 1.1, 1.1], "C": [1.54]}, "height_over_the_clean_face's_outermost_heavy_atom_ang": 2.7, "doubt": "Its energy was slow to settle, as La₂O₃'s is without a hole too, and so is a little less sure.", "binding_energy_eV": {"r²SCAN": 288.78, "HSE06": 288.82, "PBEsol": 288.76}, "shifts": [{"from": "free AlEt3's C bonded to 3 H and C", "eV": {"r²SCAN": -1.57, "HSE06": -1.54, "PBEsol": -1.61}, "initial-state_part_in_r²SCAN_eV": -0.61, "final-state_part_in_r²SCAN_eV": -0.96}], "in_r²SCAN": {"bader_charge_without_and_with_the_hole_e": [0.02, -1.06], "species'_gain_of_bader_electrons_with_the_hole": 0.09, "range_of_the_like_atoms'_initial-state_shifts_from_this_one_eV": [0.0, 0.19], "correction_for_the_hole's_images_already_included_eV": 3.53}}, {"line": "O 1s", "atom": "O4", "which_is": "surface O bonded to H and 2 La, and to Al of the species", "atoms_like_it_with_itself": 1, "bond_lengths_ang": {"H": [0.98], "La": [2.61, 2.79], "species Al": [1.82]}, "hydrogen_bonds": ["donated to O, 1.90 Å from the H"], "height_over_the_clean_face's_outermost_heavy_atom_ang": 0.2, "doubt": "Its energy was slow to settle, as La₂O₃'s is without a hole too, and so is a little less sure.", "binding_energy_eV": {"r²SCAN": 535.08, "HSE06": 535.02, "PBEsol": 535.04}, "shifts": [{"from": "the substrate's own line", "eV": {"r²SCAN": 3.0, "HSE06": 3.02, "PBEsol": 2.71}, "initial-state_part_in_r²SCAN_eV": 1.52, "final-state_part_in_r²SCAN_eV": 1.48}], "in_r²SCAN": {"bader_charge_without_and_with_the_hole_e": [-1.51, -0.91], "correction_for_the_hole's_images_already_included_eV": 3.1}}, {"line": "O 1s", "atom": "O5", "which_is": "surface O bonded to 3 La, and to Al of the species", "atoms_like_it_with_itself": 1, "bond_lengths_ang": {"La": [2.44, 2.57, 2.63], "species Al": [1.77]}, "height_over_the_clean_face's_outermost_heavy_atom_ang": -0.7, "doubt": "Its energy was slow to settle, as La₂O₃'s is without a hole too, and so is a little less sure.", "binding_energy_eV": {"r²SCAN": 532.74, "HSE06": 532.69, "PBEsol": 532.9}, "shifts": [{"from": "the substrate's own line", "eV": {"r²SCAN": 0.66, "HSE06": 0.69, "PBEsol": 0.56}, "initial-state_part_in_r²SCAN_eV": 0.12, "final-state_part_in_r²SCAN_eV": 0.54}], "in_r²SCAN": {"bader_charge_without_and_with_the_hole_e": [-1.52, -0.9], "correction_for_the_hole's_images_already_included_eV": 3.02}}], "agreement_of_the_functionals": {"shifts_whose_sign_they_agree_on": 5, "shifts_whose_sign_they_disagree_on": 0, "their_mean_span": "0.13 eV, or 6% of the shifts' mean size"}, "clean_face's_top_atoms'_binding_energies_in_r²SCAN_eV": ["O bonded to H and 2 La, 0.0 Å deep: 534.17", "O bonded to H and 3 La, 0.3 Å deep: 534.66", "O bonded to 4 La, 2.4 Å deep: 532.16", "O bonded to 6 La, 3.3 Å deep: 531.82", "O bonded to 5 La, 3.2 Å deep: 531.90"], "structure": {"about": "In Å, with z along the outward normal. The atoms with lines are numbered, and the rest of the species and the slab's nearest atoms follow.", "cell_ang": [[11.786, 0.0, 0.0], [-5.893, 10.207, 0.0], [0.0, 0.0, 26.0]], "atoms": ["Al1 0.00 0.00 0.00", "C2 0.09 -1.45 1.37", "C3 1.51 -1.76 1.87", "O4 -1.67 0.10 -0.73", "O5 0.82 -0.23 -1.56", "H 1.54 -2.49 2.68", "H 2.15 -2.15 1.06", "H 2.00 -0.85 2.24", "H -0.49 -1.06 2.22", "H -0.43 -2.39 1.12", "C 2.12 2.00 0.70", "C 0.62 1.69 0.89", "H 2.73 1.13 0.96", "H 2.37 2.25 -0.33", "H 2.47 2.84 1.31", "H 0.02 2.59 0.68", "H 0.44 1.51 1.96", "H -2.55 -0.05 -0.33", "H 0.63 -2.72 -0.38", "H 0.71 4.13 -0.16", "H -1.40 2.79 -0.79", "La 0.68 1.94 -2.68", "La 2.61 -1.72 -2.64", "La -1.13 -1.63 -2.61", "O 0.78 4.34 -1.09", "O -4.36 0.09 -0.86", "O 0.72 -3.05 -1.27", "La -3.19 1.38 -2.68", "H 4.40 -0.51 -0.65", "O 2.68 2.99 -3.12", "O -1.55 2.94 -1.73", "H 4.64 4.18 -0.14", "H -3.17 -2.39 -0.29", "H 4.67 -3.00 -0.20", "O 4.55 4.18 -1.09", "O -3.13 -2.73 -1.19", "O -0.97 0.80 -4.02", "O 2.62 0.31 -4.18", "O -3.22 -0.91 -3.42", "O 4.38 -0.15 -1.55", "La 4.70 1.99 -2.66"]}, "run_times": ["the ground state of a slab in VASP, in PBEsol and then r²SCAN and then HSE06, with its answer to a field (122 atoms): 5,637 s on 16 vCPUs (AMD EPYC).", "a core hole of a slab in VASP, in PBEsol and then r²SCAN and then HSE06, 5 runs (122 atoms): 2,098 to 3,502 s each on 16 vCPUs (AMD EPYC, Intel Xeon)."]}